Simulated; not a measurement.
{"formula": "Sr2ZnFeO6", "space_group": "Fm-3m", "property": "magnetic ground state among collinear orders", "method": {"name": "r²SCAN+U (U = 2.5 eV on Fe)", "program": "dft", "known_error": "On oxides and halides with a U in our tests, it told rightly whether a magnet has a net moment or is an antiferromagnet in 158 of 184, missed measured ordered moments by 0.3 μB on average, and gave an order to 10 of 11 that really have none. Its competing phases and elements may have used any of our builds. Put on one zero, their energies agreed within 0.13 meV per atom in nine of ten, but about one magnetic run in fifty ended in another state."}, "notes": ["The moments are spins alone, and a site's is that within a sphere whose radius is about 0.4 of its atom's shortest bond."], "caution": "Some of these results are doubtful; see the notes after them.", "values": {"magnetic_order": "ferromagnetic", "kind_of_order_is_decided_in_this_method": true, "net_moment_μB_per_formula_unit": 4.0, "magnetisation_T": 0.4, "site_moments_μB": {"Fe": 2.67, "O": 0.16}, "spin_polarisation_at_fermi_level_percent": -94, "whole_band_gap_of_the_insulating_spin_eV": 0.39, "list_of_orders": [{"order": "parallel spins", "energy_meV_per_magnetic_atom": 0}, {"order": "spins opposed in 1/4 of the Fe–Fe pairs at 5.48 Å", "energy_meV_per_magnetic_atom": 26}, {"order": "spins opposed in 2/3 of the Fe–Fe pairs at 5.48 Å", "energy_meV_per_magnetic_atom": 45}, {"order": "spins opposed in half of the Fe–Fe pairs at 5.48 Å", "energy_meV_per_magnetic_atom": 49}]}, "structure": {"cell": {"a": 7.744}, "sites": [["Sr", "8c", 0.25, 0.25, 0.25], ["Zn", "4a", 0, 0, 0], ["Fe", "4b", 0.5, 0.5, 0.5], ["O", "24e", 0.2609, 0, 0]], "relaxed_in": "r²SCAN+U (U = 2.5 eV on Fe)", "starting_structure": "a calculated one from the Open Quantum Materials Database"}, "ground_state": {"method": "r²SCAN+U", "program": "dft", "energy_above_hull_meV_per_atom": 79}, "notes_on_the_results": {"notes": ["By their coarse meshes of k-points, the list's energies can be several meV off.", "The polarisation is averaged over about 0.1 eV, and is negative since it favours the minority spin.", "This is the lowest state found from 12 collinear starts. The list's distances and energies, per Fe, are from rougher runs with fewer k-points, on the structure relaxed from parallel spins. With the two compared states relaxed and with the full k-points, the best other state of short period (spins opposed in 2/3 of the pairs at 5.48 Å) lies 38 meV per Fe higher. An order that turns over less often, as with two layers up and two down, or unevenly, as with one spin in four, lies closer to parallel spins, at +16.3 meV per Fe with the full k-points, but isn't counted as the best other state. The list leaves out the state without moments, which lies at +2747.", "The Fe ions lie on a symmetry axis and, by a rough count from the net moment, may have their d level partly filled. Uniform strains that split it led to no clearly lower state, but no run started from a Jahn–Teller distortion that alternates from ion to ion. So r²SCAN+U could have missed a gap that needs such a distortion, or an order of the orbitals or charges.", "The electrons with a U may settle in several states, and this is the lowest that a search found in this cell.", "It is a half-metal, with its gap in the majority spin. The polarisation's average reaches an edge of that gap, so the polarisation isn't a half-metal's 100% in the other spin, and the crystal may only be near one.", "The crystal comes out as a metal with its U, which suits insulators: a U favours moments, and an order of charges or orbitals that would open a gap can be missed."]}}